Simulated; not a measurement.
{"formula": "Ti2WPt", "space_group": "P4/mmm", "property": "plasma frequency and Fermi velocity", "method": {"name": "r²SCAN", "program": "The DFT code and BoltzTraP2 26.3.1", "known_error": "In our tests on 28 metals, its plasma frequencies missed the measured ones by 13% in the median and were mostly too high, most of all in the magnets Fe and FeSn, at 1.7 and 2.6 times the measured."}, "notes": ["BoltzTraP2 interpolated the bands from 288 irreducible k-points. The sums over the Fermi surface are at 300 K, without spin–orbit coupling. The plasma frequency is Drude's, unscreened. All electrons are taken to have one mean free path λ, which isn't calculated. Correlations that make electrons heavier are left out."], "structure": {"cell": {"a": 3.174, "c": 6.218}, "sites": [["Ti", "2g", 0, 0, 0.2435], ["W", "1c", 0.5, 0.5, 0], ["Pt", "1d", 0.5, 0.5, 0.5]], "relaxed_in": "r²SCAN", "starting_structure": "a calculated one from the Alexandria database"}, "values": {"plasma_frequency_eV": 4.85, "rms_fermi_velocity_1e5_m_per_s": 4.69, "resistivity_times_mean_free_path_1e-16_ohm_m2": 11.1, "lowest_plasma_frequency_eV": 3.16, "highest_plasma_frequency_eV": 5.5, "resistivity_times_mean_free_path_along_best_axis_1e-16_ohm_m2": 8.81, "resistivity_times_mean_free_path_along_worst_axis_1e-16_ohm_m2": 23.2}, "ground_state": {"method": "r²SCAN", "program": "dft", "energy_above_hull_meV_per_atom": 39, "magnetic_order": "none"}, "notes_on_the_results": {"notes": ["The plasma frequency is 5.50 eV in the ab plane and 3.16 along c, with a root mean square of 4.85. On their own k-mesh, these sums have 0.64 states per eV and atom at the Fermi level.", "The resistivity times λ is 8.81 × 10⁻¹⁶ Ω m² in the ab plane and 23.2 along c, with a harmonic mean of 11.1."]}, "run_times": {"this_property": ["r²SCAN single point with band energies, 3 runs (4 atoms, 720 k-points): from 9 s (bands at 126 k-points) to 13 s (bands at 320 k-points) on 4 vCPUs (AMD EPYC), summing to 32 s.", "BoltzTraP2, band interpolation and Boltzmann transport, 2 runs (4 atoms, 5 bands): 6 s (126 irreducible k-points) and 9 s (288 irreducible k-points) on 4 vCPUs (AMD EPYC).", "Together these used 3.1 vCPU-minutes."]}}